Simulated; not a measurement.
{"formula": "CaMgNi4", "space_group": "F-43m", "property": "surface energy and work function", "of": {"face": "(1 1 0)", "termination": "half a plane of Ni, with CaMgNi2 at 1.22 Å beneath it as cut"}, "method": {"name": "r²SCAN on a slab", "program": "dft", "known_error": "In our r²SCAN tests on four faces of Fe and Ni, work functions were 0.25 to 1.0 eV too low, and Fe's mean surface energy matched measurement; other magnets' are untested."}, "notes": ["The slab was started in the crystal's magnetic order, and no other was tried at the face.", "The surface stress is rough: in our test on one face of a metal, it went from 0.8 to 1.9 N/m with the mesh and the thickness.", "The moments are sizes, for each element's outermost atoms, however deep those lie. Each is within a sphere whose radius is about 0.4 of its atom's shortest bond, so a change in that bond at the face changes the value by that alone.", "The cut leaves half of one plane on each side, and a face that ends in a whole plane can have very different values.", "The cut breaks 23.4 Ca–Ni (2.88 Å), 17.6 Mg–Ni (2.88 Å), 17.6 Ni–Ni (2.47 Å) and 5.9 Ca–Mg (3.01 Å) bonds per nm², for the two new faces together.", "The slab is bare and stoichiometric. A learned potential (PET-OMat) chose its cut and starting positions, from which r²SCAN relaxed it. A reconstruction may have been missed, and no other thickness was tried."], "caution": "The crystal's structure or ground state is in some doubt; see the notes after the results.", "values": {"surface_energy_J_per_m2": 1.52, "work_function_eV": 3.55, "tensile_surface_stress_averaged_over_directions_N_per_m": 1.2, "outer_atoms_move_out_from_slab_middle_A": {"Ni": -0.22}, "moment_within_spheres_of_topmost_atoms_μB": {"Ni": 0.52}, "their_moment_within_spheres_in_the_crystal_μB": {"Ni": 0.39}}, "structure": {"cell": {"a": 6.946}, "sites": [["Ca", "4a", 0, 0, 0], ["Mg", "4c", 0.25, 0.25, 0.25], ["Ni", "16e", 0.6242, 0.6242, 0.6242]], "relaxed_in": "r²SCAN", "starting_structure": "a calculated one from the Materials Project", "slab": {"atoms": 30, "thickness_A": 12.3, "surface_cell": {"a": 4.91, "b": 6.95, "gamma": 90.0}}}, "ground_state": {"method": "r²SCAN", "program": "dft", "energy_above_hull_meV_per_atom": 7, "magnetic_order": "ferromagnetic"}, "notes_on_the_results": {"notes": ["Another cut of this face gives 1.6 J/m², as the mean of its two sides.", "The remaining notes are on the crystal's structure and ground state.", "DFT often gives a metal weak moments that the real one lacks, so this one's may not be real."]}, "run_times": {"this_property": ["The learned potential PET-OMat, first guess at the structure, which DFT may not use (6 atoms): 14 s on 4 vCPUs (Intel Xeon).", "The learned potential PET-OMat, screening and relaxations of candidate slabs, 3 runs (at most 96 atoms): from 33 s (1 face) to 1.9 min (7 faces) on 16 vCPUs, summing to 3.1 min.", "r²SCAN relaxation in a fixed cell, 7 runs (spin-polarised, cell with vacuum, 4 steps): from 29 s (18 atoms, 64 k-points) to 4.1 min (36 atoms, 40 k-points) on 16 vCPUs (AMD EPYC), summing to 18 min.", "r²SCAN single point, 11 runs (spin-polarised): from 52 s (18 atoms, 121 k-points, cell with vacuum) to 5.0 min (36 atoms, 66 k-points, cell with vacuum) on 16 vCPUs (AMD EPYC), summing to 29 min.", "r²SCAN single point, 2 runs (6 atoms, spin-polarised): 2.6 min (2,057 k-points) and 2.8 min (2,299 k-points) on 4 vCPUs (AMD EPYC).", "Together these used 14 vCPU-hours.", "These runs were for 7 cuts of its faces together."]}}